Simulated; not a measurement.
{"series": "Exchange of Cl in SiMeCl3 with a co-reactant, in the gas", "what_changes": "the co-reactant", "about": "These values are gathered from the members' own records, and the series may have further members that aren't given here. A pair of members is compared in the methods that have both. The methods disagree on it if two put it in opposite orders, each by more than any stated margin, and it's otherwise too close to tell if one is within that margin. Signs are counted likewise. A percentage is null where the mean size is within the margin. Agreement between methods doesn't show that they're right.", "quantities": [{"quantity": "the reaction's enthalpy at 298 K, in kJ/mol", "methods_and_checks": ["Single points, in Gaussian bases, on PBE0-D3(BJ) structures, with shared vibrational and spin–orbit terms. CCSD(T) is in a triple-zeta basis, with MP2's correction to quadruple zeta. A member may never have been made. The check that follows covers only the members that are marked as within it. On 30 measured exchange enthalpies (nearly all the mean, per ligand, of replacing all of a centre's halides, methyls or hydrides with HF or water), ωB97M-V is off by a mean of 5 kJ/mol (11%), and passes the marks that were set beforehand."], "members": [{"member": "HF, which leaves F on the centre and gives H–Cl", "note": "It's within the check.", "ωB97M-V": -49.8, "PBE0-D3(BJ)": -41.6, "r²SCAN-D4": -52.2, "ωB97M(2)": -50.0, "CCSD(T)": -51.7}, {"member": "NH3, which leaves NH2 on the centre and gives H–Cl", "note": "It's within the check.", "ωB97M-V": 25.9, "PBE0-D3(BJ)": 28.7, "r²SCAN-D4": 28.2, "ωB97M(2)": 25.5, "CCSD(T)": 24.5}, {"member": "H2O, which leaves OH on the centre and gives H–Cl", "note": "It's within the check.", "ωB97M-V": -16.9, "PBE0-D3(BJ)": -11.4, "r²SCAN-D4": -17.7, "ωB97M(2)": -17.5, "CCSD(T)": -18.7}], "agreement": {"margin": 4.0, "all methods": {"on_each_member's_sign": {"agree": 3, "disagree": 0}, "on_each_pair's_order": {"agree": 3, "disagree": 0}}, "PBE0-D3(BJ) against ωB97M-V": {"on_each_member's_sign": {"agree": 3, "disagree": 0}, "on_each_pair's_order": {"agree": 3, "disagree": 0}, "mean_difference": 5.5, "mean_absolute_difference_as_percent_of_the_mean_size": 17.8, "mean_absolute_difference_in_changes_between_members_as_percent_of_their_mean_size": 7.1}, "r²SCAN-D4 against ωB97M-V": {"on_each_member's_sign": {"agree": 3, "disagree": 0}, "on_each_pair's_order": {"agree": 3, "disagree": 0}, "mean_difference": -0.3, "mean_absolute_difference_as_percent_of_the_mean_size": 5.9, "mean_absolute_difference_in_changes_between_members_as_percent_of_their_mean_size": 6.2}, "ωB97M(2) against ωB97M-V": {"on_each_member's_sign": {"agree": 3, "disagree": 0}, "on_each_pair's_order": {"agree": 3, "disagree": 0}, "mean_difference": -0.4, "mean_absolute_difference_as_percent_of_the_mean_size": 1.3, "mean_absolute_difference_in_changes_between_members_as_percent_of_their_mean_size": 0.5}, "CCSD(T) against ωB97M-V": {"on_each_member's_sign": {"agree": 3, "disagree": 0}, "on_each_pair's_order": {"agree": 3, "disagree": 0}, "mean_difference": -1.7, "mean_absolute_difference_as_percent_of_the_mean_size": 5.5, "mean_absolute_difference_in_changes_between_members_as_percent_of_their_mean_size": 0.7}}}, {"quantity": "the saddle point's enthalpy over the separate reactants at 298 K, in kJ/mol", "methods_and_checks": ["Single points, in Gaussian bases, on PBE0-D3(BJ) structures, with shared vibrational and spin–orbit terms. CCSD(T) is in a triple-zeta basis, with MP2's correction to quadruple zeta. A member may never have been made. The check that follows covers only the members that are marked as within it. A check on 9 measured activation energies (of β-hydride elimination from alkyls of B, Al and Ga, and of the decay of SiH4, Si2H6 and GeH4) missed its marks, as only 5 gave a saddle in PBE0. With ωB97M-V added for such saddles, 9 of the same cases give one, and ωB97M-V is off by a mean of 10 kJ/mol (6.3%), and most on Si2H6, whose saddle lies under its products. Its changes between like molecules are 83% off, and too few are clear for a verdict. Any complex of the two reactants isn't calculated here. Where a Lewis acid meets a base such as NH3 or H2O, the barrier from their complex can be higher by 100 kJ/mol or more."], "members": [{"member": "HF, which leaves F on the centre and gives H–Cl", "ωB97M-V": 113.6, "PBE0-D3(BJ)": 112.2, "r²SCAN-D4": 102.2, "ωB97M(2)": 122.3, "CCSD(T)": 126.6}, {"member": "NH3, which leaves NH2 on the centre and gives H–Cl", "ωB97M-V": 55.6, "PBE0-D3(BJ)": 48.9, "r²SCAN-D4": 50.5, "ωB97M(2)": 59.3, "CCSD(T)": 62.2}, {"member": "H2O, which leaves OH on the centre and gives H–Cl", "ωB97M-V": 74.4, "PBE0-D3(BJ)": 71.3, "r²SCAN-D4": 67.6, "ωB97M(2)": 81.1, "CCSD(T)": 84.1}], "agreement": {"margin": 4.0, "all methods": {"on_each_member's_sign": {"agree": 3, "disagree": 0}, "on_each_pair's_order": {"agree": 3, "disagree": 0}}, "PBE0-D3(BJ) against ωB97M-V": {"on_each_member's_sign": {"agree": 3, "disagree": 0}, "on_each_pair's_order": {"agree": 3, "disagree": 0}, "mean_difference": -3.73, "mean_absolute_difference_as_percent_of_the_mean_size": 4.6, "mean_absolute_difference_in_changes_between_members_as_percent_of_their_mean_size": 9.1}, "r²SCAN-D4 against ωB97M-V": {"on_each_member's_sign": {"agree": 3, "disagree": 0}, "on_each_pair's_order": {"agree": 3, "disagree": 0}, "mean_difference": -7.77, "mean_absolute_difference_as_percent_of_the_mean_size": 9.6, "mean_absolute_difference_in_changes_between_members_as_percent_of_their_mean_size": 10.9}, "ωB97M(2) against ωB97M-V": {"on_each_member's_sign": {"agree": 3, "disagree": 0}, "on_each_pair's_order": {"agree": 3, "disagree": 0}, "mean_difference": 6.37, "mean_absolute_difference_as_percent_of_the_mean_size": 7.8, "mean_absolute_difference_in_changes_between_members_as_percent_of_their_mean_size": 8.6}, "CCSD(T) against ωB97M-V": {"on_each_member's_sign": {"agree": 3, "disagree": 0}, "on_each_pair's_order": {"agree": 3, "disagree": 0}, "mean_difference": 9.77, "mean_absolute_difference_as_percent_of_the_mean_size": 12.0, "mean_absolute_difference_in_changes_between_members_as_percent_of_their_mean_size": 11.0}}}]}